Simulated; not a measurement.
{"formula": "CdAs2", "space_group": "I4_122", "property": "point defect", "of": {"defect": "N on As's site"}, "method": {"name": "r²SCAN+rVV10 supercell at one k-point, searched from several starting structures in PBEsol, corrected for its size, and set against HSE06's band edges", "program": "VASP 6.6.1, with our DFT code for the band edges and the permittivity, and pydefect 0.10.1 for the correction", "known_error": "This sort of defect wasn't checked systematically, but donors' levels deeper than 0.1 eV were 0.4 eV from measured ones on average, and anion vacancies' 0.6 eV; formation energies were 0.5 eV off for Schottky and Frenkel pairs, nearly all in halides, and a like calculation of neutral oxygen vacancies was 0.8 eV off."}, "notes": ["Charges from +2 to −2 were calculated, in a supercell of 48 atoms whose images lie 11.3 Å apart. There, at one mean-value k-point, away from Γ, VASP relaxed 16 defect structures with PBEsol, and then, with r²SCAN+rVV10, the best at each charge that the defect held. A relaxation stops, often at its first step in the second functional, once it is predicted to gain under 4 meV more in the first or 8 meV in the second, and that gain is counted. One that runs out of steps may have up to 50 meV left. The size correction (after Kumagai and Oba) uses a static permittivity of 17.2 to 18.6 by axis.", "N₂ is taken as no richer than at 1000 K and 1 bar, and all else is at 0 K."], "caution": "Some of these results are doubtful; see the notes after them.", "structure": {"cell": {"a": 7.981, "c": 4.691}, "sites": [["Cd", "4a", 0, 0, 0], ["As", "8f", 0.4396, 0.25, 0.125]], "relaxed_in": "r²SCAN+rVV10", "starting_structure": "a calculated one from the Materials Project"}, "values": {"host_band_gap_eV": 0.93, "stable_charges": [0], "transition_levels": [], "formation_energy_with_fermi_level_at_valence_band_top_eV": {"+2": 2.79, "+1": 2.64, "0": 2.54, "-1": 4.13, "-2": 5.41}, "formation_energy_with_fermi_level_in_mid_gap_eV": 2.54, "growth_for_these_energies": {"favours_the_defect": "most", "chemical_potentials_from_elements_at_0_K_eV": {"N": -1.03, "As": -0.1}, "in_equilibrium_with": ["N₂ gas at 1000 K and 1 bar", "solid CdAs from the Materials Project"]}}, "ground_state": {"method": "r²SCAN+rVV10", "program": "our DFT code", "energy_above_hull_meV_per_atom": 0, "magnetic_order": "none"}, "notes_on_the_results": {"notes": ["Aligned by the mean electrostatic potential, HSE06's valence-band top lies 0.16 eV below r²SCAN+rVV10's, and its conduction-band bottom 0.15 eV above r²SCAN+rVV10's, whose gap is 0.62 eV with the supercell's settings. Unless it is said below, a deep level stays put while those edges move, so its depth changes by that edge's shift.", "The defect is neutral at every Fermi level, with no level in the gap. No positive state was found to be stable in the gap (though the crossing (+1/0) lies only 0.10 eV inside the valence band).", "At a charge of 0, it has 2 As at 1.93 Å and 2 Cd at 2.46 Å, where As had 2 As at 2.44 Å and 2 Cd at 2.70 Å, and lies 0.4 Å off the site.", "At a charge of +2 it or the atoms near it can rearrange, but the best such structure that was found misses being stable by 0.25 eV where it comes nearest: it has 2 As at 1.78 to 1.88 Å and 1 Cd at 2.36 Å, where As had 2 As at 2.44 Å and 2 Cd at 2.70 Å, and lies 0.8 Å off the site.", "At a charge of −1, where it isn't stable, the last carriers may be the band's own, which only so small a cell holds near the defect. An electron that might trap itself beside it wasn't sought. Only the nearest neighbours are listed, so longer bonds may be left out.", "The remaining notes are on the crystal's structure and ground state.", "At its size, the gap in r²SCAN+rVV10 is typically 20 to 40% too narrow, by our tests, and can be under half the real one."]}, "run_times": {"this_property": ["Our DFT code, r²SCAN single point, 2 runs (6 atoms): 3 s (81 k-points) and 14 s (256 k-points) on 4 vCPUs (AMD EPYC).", "Our DFT code, r²SCAN single point with band energies, 3 runs (6 atoms): from 12 s (160 k-points, bands at 6 k-points) to 20 s (160 k-points, bands at 84 k-points) on 4 vCPUs (AMD EPYC), summing to 46 s.", "Our DFT code, HSE06 single point with band energies (6 atoms, 6×6×6 k-mesh, bands at 3 k-points): 85 s on 16 vCPUs (AMD EPYC).", "Our DFT code, r²SCAN DFPT Γ-point phonons, permittivity and Born charges with their ground state (6 atoms, 160 k-points, 1,215-point k-mesh for the density and further k-points of its own for the field's response): 59 s on 16 vCPUs (AMD EPYC).", "pydefect, finite-size charge corrections, 18 runs: 2 to 4 s each on 4 vCPUs (Intel Xeon), summing to 38 s.", "Its runs, timed or not, include those on the perfect crystal, and any on an element, but not those behind its hull of competing phases."]}}